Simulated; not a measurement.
{"formula": "Sc2NbCo5B2", "space_group": "P4/mbm", "property": "orbital make-up of the electronic states", "method": {"name": "r²SCAN, with Löwdin's projections of the states", "program": "our DFT code", "known_error": "In our tests on 61 crystals, our DFT code and VASP agreed within 0.05 eV on a centre and 1 point on a share nine times in ten, but another choice of orbitals often changes a share by 10 to 60% of itself, and typically moves a centre by 0.1 eV, or by 0.3 for an early metal's d and 0.7 for a metal's p."}, "notes": ["Our DFT code projects the states on free atoms' orbitals, made orthogonal by Löwdin's method, and our own script averages over energy, so counts and shares are approximate.", "A shell's centre is the mean energy of the middle 80% of its filled states, over all its element's atoms, and its marks are the means around their 10% and 90% points. Its count includes its share of the bonds, so a formally empty shell has one too.", "Energies are from the Fermi level, and states are counted down to −12 eV, or −17 for Sc 3d, Nb 4d and B 2p. A shell may have gaps between its marks, so its centre is a mean and needn't be a level. Weight in a distant band can pull a mark far out, and the centre too.", "Densities of states are of both spins, and are converged to about 5%, except beside narrow peaks and in dips. Those at the Fermi level are averaged over about 0.1 eV, so beside a steep edge they take in its tail.", "The rest of the states lies in shells that aren't named, such as most elements' outer s, or in no orbital, as between the atoms. Most metals' empty p shells aren't projected on, so their neighbours' counts and shares take in part of that weight.", "The d shell of Sc is wide enough to take in part of the neighbours' states, so its weight in the filled states and at the Fermi level can be too high.", "The remaining notes are on the crystal's structure and ground state.", "r²SCAN puts the magnetic metals Cr, Fe and Co too low in energy beside many of their compounds, so one that has been made can seem unstable, most of all where that element is among its competing phases.", "r²SCAN can give a metal moments that are too large, or that the real one lacks, and can choose the wrong order."], "caution": "The crystal's structure or ground state is in some doubt; see the notes after the results.", "values": {"filled_shells": {"Sc 3d": {"electrons_per_atom": 1.9, "centre_eV": -2.42, "lower_mark_eV": -5.6, "upper_mark_eV": -0.7}, "Nb 4d": {"electrons_per_atom": 4.3, "centre_eV": -2.83, "lower_mark_eV": -4.5, "upper_mark_eV": -0.9}, "Co 3d": {"electrons_per_atom": 7.8, "centre_eV": -2.19, "lower_mark_eV": -4.1, "upper_mark_eV": -0.9}, "B 2p": {"electrons_per_atom": 2.7, "centre_eV": -4.08, "lower_mark_eV": -6.2, "upper_mark_eV": -1.3}}, "states_at_the_fermi_level_per_eV_per_atom": 0.33, "mean_states_per_eV_per_atom_in_ranges_from_the_fermi_level": {"−1.5 to 0 eV": 1.0, "−0.3 to 0 eV": 0.41, "0 to 0.3 eV": 0.31, "0 to 1.5 eV": 0.67}, "shares_at_the_fermi_level_percent": {"Co 3d": 48, "Nb 4d": 15, "Sc 3d": 12, "B 2p": 8, "the rest": 17}, "states_at_the_fermi_level_per_eV_per_atom_of_its_element": {"Sc 3d": 0.2, "Nb 4d": 0.5, "Co 3d": 0.32, "B 2p": 0.14}}, "structure": {"cell": {"a": 8.892, "c": 2.966}, "sites": [["Sc", "4g", 0.1753, 0.6753, 0], ["Nb", "2a", 0, 0, 0], ["Co", "2c", 0, 0.5, 0.5], ["Co", "8j", 0.0686, 0.2255, 0.5], ["B", "4g", 0.3816, 0.8816, 0]], "relaxed_in": "r²SCAN", "starting_structure": "a calculated one from the Alexandria database"}, "ground_state": {"method": "r²SCAN", "program": "our DFT code", "energy_above_hull_meV_per_atom": 52, "magnetic_order": "ferromagnetic", "kind_of_order_is_decided_in_this_method": false}, "notes_on_the_results": {"notes": ["Within 1.5 eV of the Fermi level the density of states, per eV and atom and averaged over about 0.1 eV, is highest (1.96) at −1.35 eV. Within 1.5 eV of the Fermi level it is lowest (0.29) at +0.15 eV.", "The remaining notes are on the crystal's structure and ground state.", "The magnetic order is undecided, since the lowest states are too close to rank with confidence."]}, "run_times": {"this_property": ["Our DFT code, r²SCAN single point with density of states (20 atoms, 192 k-points, 1,408-point k-mesh for the density of states, spin-polarised): 2.0 min on 16 vCPUs (AMD EPYC)."]}}